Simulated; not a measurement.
{"material": "amorphous Si₆₉Mg₂₃B₈ oxynitride with 5% N", "family": "silicate glasses and oxynitrides", "design": {"base": "Si", "second": "B", "second_percent": 8, "third": "Mg", "third_percent": 23, "fourth": null, "fourth_percent": 0, "nitrogen": 5}, "nominal_atomic_percent": {"B": 2.98, "Mg": 8.56, "N": 3.14, "O": 59.66, "Si": 25.67}, "method": "One cell of this glass, which learned potentials quenched from the melt and DFT then relaxed. One cell's values scatter about the glass's. Springs kept the hot anions from pairing. So fast a quench leaves more disorder than a real glass has, and the composition may really crystallise or unmix. VASP then calculated the cells in r²SCAN+rVV10 at one k-point, without spin. A cell counts as relaxed if no force is over 0.15 eV/Å. A learned potential proposes how the ions follow a strain or a field, and directions in which it slides are pinned. That can leave one cell's modulus a fifth too high. The moduli are Voigt's averages, an upper bound. Neighbours are counted within 1.32 times the cation's usual distance to its three nearest anions, and their means are over the cations. The mean bond length averages each kind of bond's median. The formation energy is from the elements' crystals and molecules, whose runs had their own cutoff and k-meshes, with no correction. The electrons' responses are plain r²SCAN's. The spectrum is of independent electrons on a finer mesh, with the empty bands raised by HSE06's shift. Tauc's line is fitted where α is 30,000 to 200,000 per cm, and no gap is given where it ends well below the cells' lowest transitions. The index is at 633 nm, from ε∞ in a finite field, with that spectrum's dispersion.", "check_against_measurements": {"summary": "Against measurements on dense films and bulk glasses of oxides and oxynitrides, this method's mean error, and its root-mean-square error in a change, were: density 1% low and 5% (45 cases); Young's modulus 18% low and 21% (29 cases); index 1% high and 3% (34 cases); dielectric constant κ 3% low and 37% (76 cases); Tauc gap 13% low and 23% (31 cases, and 1 with no value). Over amorphous materials of all sorts, they were 1% high and 2% for 50 bond lengths, and 1% high and 13% for 53 coordination numbers. No formation energy or thermal conductivity was compared.", "properties": {"density": {"bar": "met", "least_change_taken_as_resolved": "12%"}, "Young's modulus": {"bar": "missed, with an error in a change of 21% (23% among films), against a bar of 11% and 64% for predicting no change", "least_change_taken_as_resolved": "26%"}, "refractive index": {"bar": "missed, with an error in a change of 4.1% among films, against a bar of 3.5% and 19% for predicting no change", "least_change_taken_as_resolved": "7%"}, "dielectric constant κ": {"bar": "missed, with an error in a change of 37% (45% among films), against a bar of 15% and 90% for predicting no change", "least_change_taken_as_resolved": "57%"}, "Tauc gap": {"bar": "missed, with an error in a change of 23%, against a bar of 9% and 39% for predicting no change", "least_change_taken_as_resolved": "26%"}, "mean bond length": {"bar": "missed, with an error in a change of 2.7% among films, against a bar of 2% and 22% for predicting no change", "least_change_taken_as_resolved": "4%"}, "mean coordination number": {"bar": "missed, with an error in a change of 13% (15% among films), against a bar of 10% and 69% for predicting no change", "least_change_taken_as_resolved": "17%"}}}, "atoms_in_the_cell": {"B": 3, "Mg": 8, "N": 3, "O": 58, "Si": 25}, "density_g_per_cm3": 2.373, "youngs_modulus_gpa": 65.388, "mean_coordination": 4.083, "mean_bond_length_angstrom": 1.72, "formation_energy_ev_per_atom": -2.804, "bulk_modulus_gpa": 30.844, "shear_modulus_gpa": 28.512, "failures": [], "structure_from_the_learned_potential": {"cubic_cell_side_angstrom": 11.039, "positions_angstrom": {"B": [[0.658, 6.397, 1.733], [10.123, 10.978, 4.303], [3.742, 0.103, 5.278]], "Mg": [[6.958, 4.371, 3.361], [10.478, 10.986, 9.891], [1.377, 10.228, 4.924], [6.028, 4.049, 0.002], [9.846, 2.913, 0.716], [9.852, 6.403, 0.276], [2.399, 6.12, 10.953], [9.978, 5.481, 4.077]], "N": [[5.043, 0.119, 5.551], [10.466, 9.75, 4.916], [8.965, 7.228, 9.652]], "O": [[4.247, 5.889, 0.208], [1.569, 2.887, 3.536], [2.921, 2.156, 8.235], [8.648, 9.83, 9.183], [6.57, 8.972, 6.277], [7.294, 0.205, 7.09], [3.335, 4.897, 4.039], [0.634, 2.021, 1.299], [10.675, 6.981, 5.331], [2.221, 7.269, 4.542], [2.734, 9.294, 8.581], [1.269, 8.098, 6.746], [3.12, 10.721, 4.033], [1.193, 0.343, 10.349], [9.328, 2.403, 5.935], [4.406, 9.69, 1.977], [7.868, 3.116, 0.07], [2.351, 4.524, 9.318], [10.18, 4.544, 10.663], [2.062, 5.721, 6.823], [2.733, 2.468, 10.855], [0.872, 5.037, 4.842], [8.629, 4.106, 4.332], [7.277, 0.964, 9.566], [7.213, 2.255, 3.665], [10.998, 5.352, 8.277], [10.132, 2.988, 8.504], [4.207, 7.19, 2.853], [8.367, 4.848, 8.648], [10.495, 6.083, 2.264], [6.331, 8.598, 3.429], [4.847, 3.464, 9.647], [0.032, 8.991, 8.969], [4.869, 1.184, 2.805], [2.636, 0.484, 1.582], [2.608, 0.404, 6.13], [5.925, 7.848, 0.952], [9.338, 8.364, 7.089], [4.476, 7.738, 7.177], [9.02, 0.689, 4.244], [9.372, 1.041, 0.077], [9.952, 2.628, 2.945], [7.323, 6.171, 2.944], [1.822, 6.964, 9.093], [0.695, 6.923, 0.479], [4.759, 8.004, 9.729], [8.514, 7.8, 4.622], [6.594, 5.983, 10.259], [5.178, 10.107, 8.131], [1.932, 6.042, 2.191], [6.882, 1.011, 1.213], [9.625, 0.667, 8.053], [2.636, 3.098, 5.849], [5.894, 3.475, 1.923], [0.33, 0.547, 3.71], [6.861, 6.834, 7.811], [6.17, 6.656, 5.259], [0.643, 1.71, 6.864]], "Si": [[6.003, 7.507, 6.624], [4.283, 8.807, 8.419], [6.222, 1.95, 2.378], [1.434, 8.386, 8.325], [3.337, 3.117, 9.491], [5.943, 10.432, 6.686], [5.337, 6.941, 10.799], [1.835, 1.259, 0.4], [9.739, 8.369, 5.505], [1.229, 6.654, 5.707], [8.798, 2.422, 4.296], [10.146, 2.001, 7.234], [2.101, 3.978, 4.607], [2.247, 1.86, 6.817], [7.103, 7.296, 4.03], [0.402, 1.978, 2.919], [1.556, 5.525, 8.322], [3.81, 0.016, 2.566], [7.707, 6.275, 9.054], [9.472, 8.485, 8.689], [2.974, 6.361, 3.412], [9.879, 4.457, 9.076], [7.819, 1.505, 11.004], [8.101, 0.162, 8.446], [5.218, 8.347, 2.307]]}}, "structure_relaxed_by_dft": {"cubic_cell_side_angstrom": 10.993, "positions_angstrom": {"B": [[0.644, 6.36, 1.739], [10.068, 10.931, 4.289], [3.738, 0.075, 5.247]], "Mg": [[6.885, 4.359, 3.371], [10.414, 10.948, 9.859], [1.359, 10.191, 4.919], [5.982, 4.053, 0.017], [9.792, 2.922, 0.732], [9.769, 6.381, 0.316], [2.383, 6.108, 10.939], [9.942, 5.437, 4.105]], "N": [[5.041, 0.119, 5.488], [10.408, 9.697, 4.89], [8.92, 7.185, 9.609]], "O": [[4.234, 5.861, 0.214], [1.599, 2.87, 3.503], [2.904, 2.131, 8.22], [8.587, 9.791, 9.158], [6.561, 8.929, 6.239], [7.289, 0.215, 7.032], [3.362, 4.878, 4.016], [0.608, 2.016, 1.291], [10.646, 6.938, 5.326], [2.228, 7.247, 4.517], [2.726, 9.285, 8.557], [1.271, 8.078, 6.726], [3.094, 10.628, 4.013], [1.176, 0.347, 10.286], [9.283, 2.393, 5.93], [4.4, 9.663, 1.93], [7.825, 3.126, 0.095], [2.352, 4.504, 9.295], [10.139, 4.539, 10.627], [2.1, 5.71, 6.803], [2.721, 2.465, 10.833], [0.897, 5.002, 4.838], [8.557, 4.102, 4.35], [7.24, 0.992, 9.514], [7.161, 2.247, 3.654], [10.968, 5.335, 8.223], [10.135, 2.962, 8.497], [4.212, 7.178, 2.822], [8.343, 4.808, 8.584], [10.448, 6.032, 2.293], [6.34, 8.585, 3.393], [4.846, 3.433, 9.607], [0.022, 8.968, 8.944], [4.8, 1.196, 2.801], [2.58, 0.457, 1.581], [2.61, 0.375, 6.113], [5.933, 7.83, 0.917], [9.286, 8.328, 7.064], [4.442, 7.727, 7.118], [8.966, 0.69, 4.224], [9.317, 1.041, 0.094], [9.914, 2.651, 2.964], [7.267, 6.138, 2.877], [1.82, 6.948, 9.077], [0.662, 6.897, 0.486], [4.743, 7.971, 9.67], [8.49, 7.704, 4.6], [6.567, 5.94, 10.202], [5.184, 10.078, 8.083], [1.941, 6.017, 2.17], [6.814, 1.01, 1.204], [9.599, 0.653, 8.027], [2.672, 3.066, 5.822], [5.832, 3.473, 1.924], [0.328, 0.556, 3.715], [6.821, 6.779, 7.752], [6.124, 6.62, 5.202], [0.652, 1.701, 6.809]], "Si": [[5.969, 7.471, 6.572], [4.271, 8.79, 8.372], [6.161, 1.949, 2.375], [1.43, 8.37, 8.31], [3.33, 3.1, 9.466], [5.938, 10.4, 6.624], [5.322, 6.91, 10.739], [1.811, 1.255, 0.395], [9.695, 8.314, 5.485], [1.248, 6.632, 5.692], [8.742, 2.418, 4.297], [10.118, 1.989, 7.214], [2.131, 3.952, 4.585], [2.258, 1.836, 6.792], [7.075, 7.253, 3.982], [0.402, 1.979, 2.915], [1.573, 5.511, 8.295], [3.77, 0.005, 2.55], [7.673, 6.229, 8.995], [9.421, 8.45, 8.661], [2.987, 6.341, 3.388], [9.857, 4.443, 9.037], [7.768, 1.513, 10.966], [8.061, 0.169, 8.407], [5.225, 8.329, 2.271]]}}, "run_times": ["melt and quench on the learned potential PET-MAD-S 1.6 (with VASP's single points, to correct its pressure), 6 runs (97 to 102 atoms): 2,776 to 3,602 s each on 4 vCPUs (Intel Xeon).", "r²SCAN+rVV10 relaxation in VASP, 6 runs (97 to 102 atoms): 209 to 412 s each on 16 vCPUs (AMD EPYC, Intel Xeon).", "r²SCAN response to a field in VASP, 4 runs (97 to 102 atoms): 581 to 1,886 s each on 16 vCPUs (AMD EPYC, Intel Xeon).", "r²SCAN+rVV10 force constants in VASP, 4 runs (97 to 102 atoms): 391 to 982 s each on 16 vCPUs (AMD EPYC, Intel Xeon).", "r²SCAN+rVV10 elastic constants in VASP, 6 runs (97 to 102 atoms): 545 to 1,047 s each on 16 vCPUs (AMD EPYC, Intel Xeon).", "HSE06 levels in VASP, 4 runs (97 to 102 atoms): 104 to 149 s each on 16 vCPUs (AMD EPYC, Intel Xeon).", "r²SCAN optical spectrum in VASP, 4 runs (97 to 102 atoms): 282 to 427 s each on 16 vCPUs (AMD EPYC, Intel Xeon)."]}